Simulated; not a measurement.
{"material": "amorphous Si₅₀Al₂₉B₂₁ oxide", "nominal_atomic_percent": {"Al": 10.55, "B": 7.64, "O": 63.64, "Si": 18.18}, "how_its_cells_were_made": "The learned potential PET-MAD-S 1.6 cooled 6 melts of about 99 atoms (starting temperature 4200 to 4500 K) at 110 to 120 K/ps, with its pressure corrected to DFT's, to 45% of their starting temperature, and then to 300 K in a few ps. VASP, in r²SCAN+rVV10 without spin, then relaxed each glass's atoms and volume at 0 K. Springs kept the hot anions from pairing. So fast a quench leaves more disorder than a real glass has, and the composition may really crystallise or unmix.", "cell": "Number 1 of 6. One cell's values scatter about the glass's.", "atoms_in_the_cell": {"Al": 10, "B": 8, "O": 63, "Si": 18}, "structure": {"method": "A learned potential's quench, last relaxed in r²SCAN+rVV10 by our DFT code.", "cubic_cell_side_angstrom": 11.221, "positions_angstrom": {"Al": [[3.14, 4.47, 4.04], [1.26, 10.87, 2.28], [0.49, 2.81, 9.44], [7.79, 9.28, 4.81], [9.79, 1.36, 8.29], [1.98, 11.06, 10.5], [4.56, 7.13, 3.66], [1.52, 7.07, 4.59], [1.66, 0.69, 7.46], [0.44, 5.24, 0.65]], "B": [[9.65, 10.73, 6.42], [4.4, 1.06, 7.71], [1.02, 2.14, 0.81], [8.61, 2.76, 9.94], [1.26, 6.08, 7.39], [9.52, 4.05, 2.54], [5.4, 10.74, 5.76], [1.94, 5.15, 9.39]], "O": [[9.24, 0.76, 6.8], [7.79, 7.6, 5.13], [2.93, 6.24, 3.78], [3.95, 4.22, 0.16], [3.69, 10.96, 10.52], [4.88, 10.85, 1.78], [9.07, 5.52, 4.22], [3.86, 1.76, 0.87], [1.06, 1.49, 2.07], [5.44, 1.59, 8.45], [1.91, 8.72, 4.99], [8.2, 3.52, 10.93], [1.88, 5.0, 8.04], [6.69, 8.08, 0.85], [1.3, 10.4, 0.68], [10.94, 8.87, 9.71], [1.27, 6.19, 6.07], [6.75, 5.49, 0.51], [1.56, 3.6, 3.9], [7.22, 9.33, 3.18], [4.89, 7.01, 5.36], [1.34, 10.73, 8.86], [9.9, 2.85, 9.43], [9.16, 10.11, 5.35], [5.56, 8.37, 8.02], [1.04, 4.33, 10.12], [6.52, 9.92, 6.11], [10.07, 0.11, 9.46], [1.67, 0.05, 5.88], [3.98, 3.69, 2.74], [8.79, 7.38, 2.37], [6.91, 10.63, 8.67], [8.23, 3.92, 2.22], [0.04, 7.05, 3.62], [0.33, 10.49, 3.67], [3.14, 1.41, 7.97], [4.2, 8.71, 3.12], [1.17, 1.68, 10.77], [10.28, 5.18, 2.04], [9.46, 6.76, 9.25], [5.27, 6.92, 10.1], [0.01, 6.62, 11.0], [4.79, 5.79, 7.62], [0.61, 3.41, 1.18], [6.09, 0.68, 10.87], [1.96, 5.58, 1.35], [6.74, 5.2, 5.74], [2.74, 6.0, 10.07], [2.72, 10.79, 3.4], [4.7, 0.11, 6.75], [6.06, 3.05, 1.22], [6.18, 6.79, 2.97], [0.4, 1.86, 7.98], [7.12, 6.26, 8.5], [10.63, 10.07, 7.22], [7.93, 1.77, 9.24], [5.11, 10.88, 4.45], [4.32, 6.64, 1.1], [9.03, 6.09, 6.75], [0.65, 6.96, 8.28], [10.23, 3.04, 3.15], [8.17, 8.53, 7.74], [4.18, 4.41, 5.43]], "Si": [[3.23, 5.66, 0.4], [7.26, 4.05, 0.93], [7.21, 7.91, 2.42], [8.07, 6.07, 5.42], [4.45, 3.21, 1.32], [5.61, 6.81, 8.54], [10.95, 10.17, 8.81], [4.32, 10.26, 3.17], [0.59, 2.97, 2.87], [5.13, 5.57, 6.01], [5.8, 6.81, 0.39], [9.87, 6.48, 3.14], [10.94, 7.27, 9.58], [1.57, 10.23, 4.68], [6.54, 0.84, 9.33], [8.48, 6.93, 8.02], [6.78, 9.36, 7.7], [4.65, 0.41, 0.39]]}}, "density": {"method": "The volume that VASP's r²SCAN+rVV10 gave after the learned potential's quench.", "known_error": "It was 4% from the measured density (root mean square) in 45 oxide glasses and dense films.", "g_per_cm3": 2.2}, "thermal_conductivity": {"method": "Calculated by the harmonic theory of Allen and Feldman, in r²SCAN+rVV10 without spin, by our plane-wave PAW DFT code. That relaxed the cell's atoms again at its volume, to 0.003 eV/Å, and found its force constants by perturbation theory, at 500 eV and Γ. They were interpolated to 4×4×4 wavevectors, with the long-ranged forces of the Born charges. A mode's diffusivity sums its couplings to the others by the heat flux, and we gave that sum's delta function a Gaussian's standard deviation of 1.6 meV, which is four spacings of the lower half of the modes. The modes have Bose–Einstein statistics, and the structure is frozen at every temperature. Anharmonicity, the long free paths of sound waves, any electrons' heat and a film's interfaces are left out.", "known_error": "It usually reads low, and it failed its check on films. For about 55 bulk oxide glasses at room temperature, it gave a median 0.8 of the measured value, and 0.65 to 1.1 for eight in ten. About a quarter of those were measured as diffusivities, which we multiplied by our own heat capacities. For 19 oxide and nitride films the median was 0.8 too, but that range was 0.5 to 1.6, and it predicted the changes between one laboratory's films no better than assuming none. In–Zn and In–Ga–Zn oxides read 0.45 to 0.75, and no oxide of Hf or Zr could be checked. Other temperatures are nearly unchecked, and the cold values can be much lower still, as Si₃N₄'s was at 100 K.", "at_300_k_w_per_m_k": 0.765, "along_x_y_and_z_at_300_k_w_per_m_k": [0.847, 0.599, 0.85], "by_temperature_w_per_m_k": {"100 K": 0.375, "150 K": 0.524, "200 K": 0.63, "250 K": 0.707, "300 K": 0.765, "400 K": 0.846, "500 K": 0.897, "600 K": 0.931}}, "dielectric_response": {"method": "Perturbation theory in r²SCAN+rVV10 by our DFT code, on a shifted 2×2×2 mesh, with the ions' part from the harmonic modes at Γ. One soft mode can dominate that part in a cell.", "known_error": "These weren't themselves checked against measurements. In 356 oxide cells both constants were a median 2% above those of a method in VASP, whose static constant erred by about 25% against measured oxides. That one was 1.6 to 1.8 times too high for five of nine films with much La or Zr, and only 0.4 to 0.6 of the four highest measured constants, those of Nb₂O₅, SrTa₂O₆, LaLuO₃ and a bismuth borate.", "electronic_dielectric_constant": 2.2, "static_dielectric_constant": 4.35, "mean_born_charges_e": {"Al": 2.67, "B": 2.22, "O": -1.59, "Si": 3.1}}, "run_times": ["r²SCAN+rVV10 relaxation, perturbation theory with a field and Allen–Feldman sums in our DFT code (99 atoms): 403 s on 16 vCPUs (AMD EPYC)."]}